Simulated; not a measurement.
{"formula": "Ba2ZnMoN4", "space_group": "Pmmn", "property": "band gap under pressure", "method": {"name": "r²SCAN, from cells of slightly less and more volume with the shape and atoms relaxed, at 0 K", "program": "dft", "known_error": "In our tests of r²SCAN on nine mostly stiff crystals without moments, the gap's dE/d ln V was on average 1.0 eV from the measured one and its dE/dP 7 meV per GPa, though a soft crystal's error per GPa can be many times that."}, "notes": ["The remaining notes are on the crystal's structure and ground state.", "The gap in r²SCAN is typically 20 to 30% too narrow, by our tests."], "caution": "Some of these results are doubtful; see the notes after them.", "structure": {"origin_choice": 2, "cell": {"a": 6, "b": 7.089, "c": 6.535}, "sites": [["Ba", "4e", 0.25, 0.5018, 0.2431], ["Zn", "2a", 0.25, 0.25, 0.6925], ["Mo", "2b", 0.25, 0.75, 0.6832], ["N", "4e", 0.25, 0.5206, 0.8311], ["N", "4f", 0.5054, 0.25, 0.4866]], "relaxed_in": "r²SCAN", "starting_structure": "a calculated one from the Alexandria database"}, "values": {"gap_slope_with_pressure_meV_per_GPa": 13.5, "gap_slope_with_log_volume_eV": -1.23, "least_direct_gap_slope_with_log_volume_eV": -1.26, "hydrostatic_bulk_modulus_GPa": 90.8}, "ground_state": {"method": "r²SCAN", "program": "dft", "energy_above_hull_meV_per_atom": 23, "band_gap_eV": 1.44, "magnetic_order": "none"}, "notes_on_the_results": {"notes": ["With 2% less and more volume (steps of 0.02 in ln V), and the shape and atoms relaxed, the pressure changes by +1.92 and −1.72 GPa, which is a bulk modulus of 90.8 GPa. Each 1% of volume changes a by 0.30%, b by 0.43% and c by 0.28%.", "The r²SCAN gap changes by +23 meV when squeezed and by −26 meV when stretched, so dE/d ln V is −1.23 eV and dE/dP is 13.5 meV per GPa.", "The least direct gap changes by +24 meV when squeezed and by −27 meV when stretched, so its dE/d ln V is −1.26 eV and its dE/dP is 13.9 meV per GPa.", "In this method a strain lowers the structure's energy, so it is mechanically unstable, and these results are for it with its symmetry kept."]}, "run_times": {"this_property": ["r²SCAN relaxation in a fixed cell, 6 runs (16 atoms, 150 k-points): from 9 s (4 steps) to 19 s (6 steps) on 16 vCPUs (AMD EPYC), summing to 81 s.", "r²SCAN single point with band energies, 3 runs (16 atoms, 36 k-points, bands at 50 k-points): 7 to 10 s each on 16 vCPUs (AMD EPYC), summing to 25 s.", "Together these used 28 vCPU-minutes."]}}